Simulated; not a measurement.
{"formula": "BaZrO3", "space_group": "Pm-3m", "property": "the elastic constants, and the bulk, shear and Young's moduli, in a hybrid", "method": {"name": "small strains in a hybrid, starting from the crystal as relaxed in r²SCANh", "program": "dft", "run_in": "r²SCANh", "as_run": ["The DFT code strained the relaxed crystal in r²SCANh. Its stresses are corrected for a coarse k-mesh by runs of r²SCAN."], "in_general": "The crystal is strained slightly along each independent direction, in the hybrid that relaxed it and its own magnetic order. Each cell's atoms are relaxed on a coarse k-mesh, and r²SCAN's change of stress on a fine one corrects for that, except in a magnetic or correlated insulator, or where a strain nearly closes r²SCAN's gap. The moduli are Hill's means at 0 K. The DFT code relaxes the crystal and each strained cell's atoms, and gives the stresses. Our own scripts combine them and fit the constants."}, "notes": ["The DFT code strained the relaxed crystal in r²SCANh. Its stresses are corrected for a coarse k-mesh by runs of r²SCAN."], "values": {"bulk_modulus_in_GPa": 168, "shear_modulus_in_GPa": 103, "Young's_modulus_in_GPa": 257}, "structure": {"cell": {"a": 4.196}, "sites": [["Ba", "1a", 0, 0, 0], ["Zr", "1b", 0.5, 0.5, 0.5], ["O", "3c", 0, 0.5, 0.5]], "relaxed_in": "r²SCANh", "starting_structure": "a measured one from the Crystallography Open Database"}, "notes_on_the_results": {"notes": ["Elastic constants in GPa (atoms relaxed under strains of about 1%): C₁₁ = 327, C₁₂ = 88.0, C₄₄ = 93.8.", "A polycrystal, by Hill's mean: bulk modulus 168 GPa, shear modulus 103 GPa, Young's modulus 257 GPa, Poisson's ratio 0.24.", "Held at the hybrid's lattice and not its own, and with its atoms relaxed, r²SCAN gives a bulk modulus of 168 GPa and a shear modulus of 102 GPa."]}, "run_times": {"this_calculation": ["r²SCAN relaxation in a fixed cell for the elastic constants, 3 runs (5 atoms, 256 k-points, 1 step): 7 to 12 s each on 4 vCPUs (AMD EPYC), summing to 28 s.", "r²SCANh relaxation in a fixed cell for the elastic constants, 2 runs (5 atoms, 54 k-points, 1 step): 9 to 33 s each on 16 vCPUs.", "r²SCAN single point for the elastic constants, 4 runs (5 atoms): from 4 s (54 k-points) to 9 s (256 k-points) on 4 vCPUs (AMD EPYC), summing to 27 s.", "Together these used 15 vCPU-minutes."]}}